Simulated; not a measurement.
{"formula": "Ba3Ti2MoO9", "space_group": "C2/m", "property": "Bader charges", "method": {"name": "r²SCAN+U (U = 1.4 eV on Ti and 2.7 eV on Mo), with Bader's analysis of the density", "program": "our DFT code", "known_error": "In our tests on over 100 crystals, our DFT code's and VASP's mean charges of an element differed by 0.01 e in the median, and by about 0.3 e at most, in perchlorates, where our DFT code's match a calculation with all the electrons."}, "notes": ["A Bader charge is not an oxidation state: in a salt it's usually smaller, and in an alloy it also counts how the atoms share the space.", "Our own script averages the atoms' charges, and gives any maximum of the density on a bond between two like atoms of a non-metal or metalloid to those atoms.", "The remaining notes are on the crystal's structure and ground state.", "The gap in r²SCAN+U may be too narrow, but a U on Mo or W can also open a gap in a crystal that is really a metal.", "r²SCAN+U can choose the wrong magnetic order, or give one to a crystal that really has none.", "With a U, an order of the d orbitals can distort a crystal far more than it really does."], "structure": {"cell": {"a": 9.897, "b": 5.672, "c": 6.98, "beta": 90.66}, "sites": [["Ba", "2a", 0, 0, 0], ["Ba", "4i", 0.3334, 0, 0.6683], ["Ti", "4i", 0.3314, 0, 0.1642], ["Mo", "2c", 0, 0, 0.5], ["O", "2b", 0, 0.5, 0], ["O", "4e", 0.25, 0.25, 0], ["O", "4i", 0.1735, 0, 0.3262], ["O", "8j", 0.0825, 0.2515, 0.6687]], "relaxed_in": "r²SCAN+U (U = 1.4 eV on Ti and 2.7 eV on Mo)", "starting_structure": "a calculated one from the Alexandria database"}, "values": {"mean_charges_e": {"Ba": 1.58, "Ti": 2.36, "Mo": 2.34, "O": -1.31}, "mean_basin_volumes_Å3": {"Ba": 20.5, "Ti": 7.0, "Mo": 10.3, "O": 12.2}}, "ground_state": {"method": "r²SCAN+U", "program": "our DFT code", "energy_above_hull_meV_per_atom": 4, "magnetic_order": "antiferromagnetic"}, "notes_on_the_results": {"notes": ["The remaining notes are on the crystal's structure and ground state.", "The crystal's relaxation began in space group P-3m1 with 15 atoms in the primitive cell, and didn't keep that symmetry."]}, "run_times": {"this_property": ["Our DFT code, r²SCAN+U single point with Bader charges (30 atoms, 112 k-points, spin-polarised): 75 s on 16 vCPUs (AMD EPYC)."]}}